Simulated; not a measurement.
{"formula": "Sr2MgGa4Al3", "space_group": "P-4m2", "property": "relaxed structure and formation energy", "method": {"name": "r²SCAN", "program": "dft", "known_error": "On alloys and other crystals with few anions or none in our tests, it missed measured formation enthalpies by 0.05 eV per atom and volumes by 1.5% on average. Its competing phases and elements may have used any of our builds. Put on one zero, their energies agreed within 0.13 meV per atom in nine of ten, but about one magnetic run in fifty ended in another state."}, "notes": ["A learned potential took the relaxation's first steps, and DFT finished it. No distortion of lower symmetry was looked for, except any that an order of spins or orbitals brings, so the crystal may be unstable against one.", "The hull is built from a list of measured and predicted phases of these elements, in the same method. Most of those were relaxed by a learned potential and then loosely by DFT, which in a few left the potential's cell as it was.", "The states at the Fermi level are averaged over about 0.1 eV.", "A label such as Ga1 counts that element's sites, in the structure's order.", "Our list of phases has no other structure of this formula, so none was compared."], "structure": {"cell": {"a": 4.431, "c": 11.108}, "sites": [["Sr", "2g", 0, 0.5, 0.259], ["Mg", "1a", 0, 0, 0], ["Ga", "1c", 0.5, 0.5, 0.5], ["Ga", "1d", 0, 0, 0.5], ["Ga", "2g", 0, 0.5, 0.8595], ["Al", "1b", 0.5, 0.5, 0], ["Al", "2g", 0, 0.5, 0.6301]], "relaxed_in": "r²SCAN", "before_relaxation": {"source": "a calculated one from the Alexandria database", "space_group": "P-4m2", "cell": {"a": 4.453, "c": 11.199}, "sites": [["Sr", "2g", 0, 0.5, 0.2569], ["Mg", "1a", 0, 0, 0], ["Ga", "1c", 0.5, 0.5, 0.5], ["Ga", "1d", 0, 0, 0.5], ["Ga", "2g", 0, 0.5, 0.8599], ["Al", "1b", 0.5, 0.5, 0], ["Al", "2g", 0, 0.5, 0.6311]]}}, "values": {"formation_energy_eV_per_atom": -0.413, "energy_above_hull_meV_per_atom": 23, "cohesive_energy_eV_per_atom": 3.16, "band_gap_eV": 0.0, "states_at_fermi_level_per_eV_per_atom": 0.22, "unenhanced_sommerfeld_coefficient_mJ_per_K2_per_mol_of_atoms": 0.53, "density_g_per_cm3": 4.26, "volume_Å3_per_atom": 21.81, "magnetic_order": "none", "dimensions_of_bonding": 3, "is_polar": false, "nearest_neighbours_Å": {"Ga–Al": 2.55, "Mg–Ga": 2.71, "Sr–Al": 3.37}, "neighbours": {"Sr": "6 Al (4 at 3.37 and 2 at 3.63 Å), 8 Ga (4 at 3.40 and 4 at 3.48 Å) and 2 Mg at 3.63 Å", "Mg": "4 Ga at 2.71 Å, 4 Al at 3.13 Å and 4 Sr at 3.63 Å [distorted cuboctahedron]", "Ga1 and Ga2": "4 Al at 2.65 Å, 4 Ga at 3.13 Å and 4 Sr at 3.48 Å [distorted cuboctahedron]", "Ga3": "3 Al (1 at 2.55 and 2 at 2.71 Å), 2 Mg at 2.71 Å and 4 Sr at 3.40 Å", "Al1": "4 Ga at 2.71 Å, 4 Mg at 3.13 Å and 4 Sr at 3.63 Å [distorted cuboctahedron]", "Al2": "5 Ga (1 at 2.55 and 4 at 2.65 Å) and 4 Sr at 3.37 Å"}, "lowest_mixture_of_other_formulas": [{"formula": "SrGa2Al2", "space_group": "I4/mmm", "share_of_atoms": 0.5, "formation_energy_eV_per_atom": -0.433, "structure_is_from": "the Materials Project"}, {"formula": "SrMgGa2Al", "space_group": "I-4m2", "share_of_atoms": 0.5, "formation_energy_eV_per_atom": -0.439, "structure_is_from": "OQMD"}], "energy_above_that_mixture_meV_per_atom": 23}, "notes_on_the_results": {"notes": ["The formation energy is relative to fcc Sr (ferromagnetic in r²SCAN, unlike the real metal; the moments lower that metal by about 8 meV per Sr atom), hcp Mg, α-Ga and fcc Al.", "No moments survive from a start with parallel spins."]}, "run_times": {"relaxation_and_ground_state": ["The learned potential PET-MAD, first guess at the structure, which DFT may not use (10 atoms): 14 s on 4 vCPUs (Intel Xeon).", "r²SCAN single point, 4 runs (10 atoms): from 9 s (144 k-points, light settings) to 18 s (144 k-points, spin-polarised, light settings) on 4 vCPUs (AMD EPYC), summing to 53 s.", "r²SCAN relaxation (10 atoms, 196 k-points, 6 steps): 10 s on 16 vCPUs (AMD EPYC).", "r²SCAN single point with band energies (10 atoms, 196 k-points, bands at 121 k-points): 13 s on 16 vCPUs (AMD EPYC).", "Together these used 11 vCPU-minutes."]}}